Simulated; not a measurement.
{"material": "amorphous In₅₇Ga₃₃Sn₁₀ oxide", "nominal_atomic_percent": {"Ga": 12.94, "In": 22.35, "O": 60.78, "Sn": 3.92}, "how_its_cells_were_made": "The learned potential PET-MAD-S 1.6 cooled 6 melts of about 101 atoms (starting temperature 3300 to 3600 K) at 73 to 78 K/ps, with its pressure corrected to DFT's, to 45% of their starting temperature, and then to 300 K in a few ps. VASP, in r²SCAN+rVV10 without spin, then relaxed each glass's atoms and volume at 0 K. Springs kept the hot anions from pairing. So fast a quench leaves more disorder than a real glass has, and the composition may really crystallise or unmix.", "cell": "Number 6 of 6. One cell's values scatter about the glass's.", "atoms_in_the_cell": {"Ga": 13, "In": 23, "O": 62, "Sn": 4}, "structure": {"method": "A learned potential's quench, last relaxed in r²SCAN+rVV10 by our DFT code.", "cubic_cell_side_angstrom": 10.954, "positions_angstrom": {"Ga": [[8.58, 5.64, 4.73], [7.9, 4.46, 9.66], [3.64, 5.19, 0.22], [0.42, 2.75, 6.86], [7.88, 9.04, 5.43], [6.35, 3.58, 1.14], [6.87, 4.38, 6.61], [2.94, 2.99, 9.14], [2.94, 4.37, 6.34], [4.81, 10.34, 4.57], [0.24, 4.36, 9.71], [4.47, 8.51, 10.56], [7.63, 2.87, 4.14]], "In": [[2.12, 2.01, 4.08], [3.44, 7.65, 2.71], [4.87, 1.66, 6.63], [0.55, 7.8, 5.4], [8.04, 1.28, 7.68], [0.83, 7.07, 0.53], [5.34, 9.48, 7.69], [7.72, 10.57, 2.42], [4.99, 4.67, 3.81], [9.46, 7.64, 2.6], [1.43, 2.4, 0.98], [1.98, 10.51, 6.46], [0.37, 10.47, 1.95], [9.06, 6.54, 7.73], [9.87, 0.46, 4.98], [4.82, 1.35, 2.39], [6.57, 6.73, 1.57], [7.94, 9.42, 10.34], [9.69, 4.1, 1.88], [1.06, 5.05, 3.98], [3.9, 7.43, 5.64], [10.14, 9.65, 7.93], [5.27, 0.61, 10.22]], "O": [[1.03, 0.47, 0.25], [3.31, 1.19, 9.46], [6.82, 2.49, 6.35], [6.84, 5.27, 8.35], [1.45, 1.49, 5.94], [9.55, 5.12, 9.27], [4.95, 4.79, 6.49], [7.22, 5.06, 0.3], [5.23, 7.44, 7.26], [9.79, 1.87, 6.62], [10.48, 3.04, 0.08], [4.29, 1.26, 4.54], [8.12, 1.12, 4.0], [4.98, 4.95, 1.59], [2.28, 8.38, 6.62], [4.89, 6.71, 3.94], [2.54, 6.28, 1.42], [4.99, 7.99, 1.32], [0.1, 9.78, 5.76], [4.02, 10.66, 6.53], [2.81, 1.53, 2.22], [6.87, 4.59, 4.75], [1.18, 5.98, 9.7], [1.12, 8.62, 10.1], [6.01, 0.59, 8.19], [0.75, 3.51, 2.69], [8.36, 7.36, 5.87], [5.71, 10.54, 2.91], [8.72, 4.87, 6.5], [10.2, 6.02, 1.34], [9.16, 3.93, 3.87], [9.07, 0.15, 9.32], [3.11, 3.98, 4.45], [0.44, 8.46, 2.16], [0.02, 7.49, 7.46], [1.04, 4.28, 5.98], [3.45, 9.15, 4.2], [9.45, 0.12, 1.29], [8.58, 10.37, 6.6], [5.97, 9.19, 9.67], [3.38, 8.96, 8.91], [5.21, 2.26, 0.53], [3.79, 10.18, 0.24], [6.07, 2.97, 3.0], [6.11, 9.48, 5.61], [7.12, 0.26, 0.3], [4.15, 6.69, 10.04], [0.43, 0.72, 3.56], [2.89, 5.95, 7.45], [7.94, 2.63, 9.41], [8.82, 9.38, 3.83], [10.37, 6.42, 4.28], [1.03, 3.14, 8.57], [3.36, 2.86, 7.3], [4.37, 4.21, 9.54], [2.14, 6.77, 4.39], [2.26, 3.85, 10.79], [7.96, 8.46, 1.23], [7.89, 6.36, 3.08], [8.11, 2.78, 1.32], [8.83, 8.3, 8.87], [0.99, 10.65, 8.29]], "Sn": [[1.85, 7.48, 8.45], [2.2, 10.45, 9.9], [8.85, 1.5, 10.88], [4.82, 5.77, 8.33]]}}, "density": {"method": "The volume that VASP's r²SCAN+rVV10 gave after the learned potential's quench.", "known_error": "It was 4% from the measured density (root mean square) in 45 oxide glasses and dense films.", "g_per_cm3": 6.33}, "thermal_conductivity": {"method": "Calculated by the harmonic theory of Allen and Feldman, in r²SCAN+rVV10 without spin, by our plane-wave PAW DFT code. That relaxed the cell's atoms again at its volume, to 0.003 eV/Å, and found its force constants by perturbation theory, at 500 eV and Γ. They were interpolated to 4×4×4 wavevectors, with the long-ranged forces of the Born charges. A mode's diffusivity sums its couplings to the others by the heat flux, and we gave that sum's delta function a Gaussian's standard deviation of 1 meV, which is four spacings of the lower half of the modes. The modes have Bose–Einstein statistics, and the structure is frozen at every temperature. Anharmonicity, the long free paths of sound waves, any electrons' heat and a film's interfaces are left out.", "known_error": "It usually reads low, and it failed its check on films. For about 55 bulk oxide glasses at room temperature, it gave a median 0.8 of the measured value, and 0.65 to 1.1 for eight in ten. About a quarter of those were measured as diffusivities, which we multiplied by our own heat capacities. For 19 oxide and nitride films the median was 0.8 too, but that range was 0.5 to 1.6, and it predicted the changes between one laboratory's films no better than assuming none. In–Zn and In–Ga–Zn oxides read 0.45 to 0.75, and no oxide of Hf or Zr could be checked. Other temperatures are nearly unchecked, and the cold values can be much lower still, as Si₃N₄'s was at 100 K.", "at_300_k_w_per_m_k": 0.768, "along_x_y_and_z_at_300_k_w_per_m_k": [0.716, 0.778, 0.81], "by_temperature_w_per_m_k": {"100 K": 0.426, "150 K": 0.563, "200 K": 0.657, "250 K": 0.722, "300 K": 0.768, "400 K": 0.824, "500 K": 0.854, "600 K": 0.872}}, "dielectric_response": {"method": "Perturbation theory in r²SCAN+rVV10 by our DFT code, on a shifted 2×2×2 mesh, with the ions' part from the harmonic modes at Γ. One soft mode can dominate that part in a cell.", "known_error": "These weren't themselves checked against measurements. In 356 oxide cells both constants were a median 2% above those of a method in VASP, whose static constant erred by about 25% against measured oxides. That one was 1.6 to 1.8 times too high for five of nine films with much La or Zr, and only 0.4 to 0.6 of the four highest measured constants, those of Nb₂O₅, SrTa₂O₆, LaLuO₃ and a bismuth borate.", "electronic_dielectric_constant": 4.16, "static_dielectric_constant": 14.9, "mean_born_charges_e": {"Ga": 3.03, "In": 3.22, "O": -2.09, "Sn": 4.02}}, "run_times": ["r²SCAN+rVV10 relaxation, perturbation theory with a field and Allen–Feldman sums in our DFT code (102 atoms): 733 s on 16 vCPUs (AMD EPYC)."]}